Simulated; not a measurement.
{"formula": "PaOBrCl", "space_group": "R3m", "property": "one free layer's structure and bands, and the energy to peel it off the crystal", "method": {"name": "r²SCAN+rVV10, with HSE06 for the gap that is marked so", "program": "dft", "known_error": "Layers with moments or a Hubbard U are all but untested against measurement, and in our tests of r²SCAN+rVV10 on others its exfoliation energies lay within the wide scatter of measurements for three crystals and 35% under the one measurement for a fourth, the gaps of 11 monolayers were on average a fifth narrower than tunnelling spectra give on a substrate (which itself narrows them), and the ionisation energies of three dichalcogenides were within 0.15 eV of the usual values on a substrate, so that with the narrow gaps their affinities came out 0.4 to 0.6 eV too large, while wide-gap BN's ionisation energy was 1.5 eV too small. Those tests were all without HSE06."}, "notes": ["The f electrons may fill other orbitals in each run in HSE06 or with spin–orbit coupling, which isn't checked, so those gaps are less sure.", "The layer is polar, so its ionisation energies and affinities are for its lower face and then its upper one, by the heights in its structure.", "The layer's other figures leave out spin–orbit coupling.", "The free layer keeps the order of spins that it has within the crystal, and no other was tried.", "Without a Hubbard U, r²SCAN can turn an insulating oxide or halide with moments into a metal, so the real layer may have a much wider gap.", "With f moments and little or no gap, the free layer can settle with other f orbitals filled than the crystal has, which isn't checked directly, and which probably made an exfoliation energy about 75% too large in one test.", "The shortest contact between the crystal's layers is Br–Cl.", "The layer was relaxed with about 14 Å of vacuum between its images, keeping its symmetry, and wasn't tested for distortions or unstable vibrations. Its cell is converged to about 0.3% by its stress, with any steps made between relaxations in fixed cells.", "The space group and the ground state are the bulk crystal's, as are the sizes of the errors in the later notes, though their warnings about the method hold for the layer too.", "The remaining notes are on the crystal's structure and ground state.", "Few compounds of Pa have been made, so a missing competing phase is likelier than usual.", "A partly filled 5f shell has several states in r²SCAN, and a calculation can end in one that is up to 0.1 eV per atom above the lowest, with another gap and another ranking of the magnetic orders.", "r²SCAN+rVV10 can give a metal moments that are too large, or that the real one lacks, and can choose the wrong order."], "caution": "Some of these results are doubtful; see the notes after them.", "structure": {"free_layer": {"layer_group_in_its_standard_setting": "p3m1", "cell": {"a": 3.822, "b": 3.822, "gamma": 120.0}, "columns": ["element", "x", "y", "height_Å", "moment_within_its_sphere_μB"], "atoms": [["Pa", 0.3333, 0.6667, 0.094, 0.65], ["O", 0.6667, 0.3333, 0.092, -0.03], ["Br", 0.0, 0.0, -2.061, 0.0], ["Cl", 0.0, 0.0, 2.061, 0.01]], "relaxed_in": "r²SCAN+rVV10"}, "bulk_crystal": {"cell": {"a": 3.822, "c": 21.414}, "sites": [["Pa", "3a", 0, 0, 0], ["O", "3a", 0, 0, 0.3335], ["Br", "3a", 0, 0, 0.5664], ["Cl", "3a", 0, 0, 0.7586]], "relaxed_in": "r²SCAN+rVV10", "starting_structure": "a calculated one from the Alexandria database"}}, "values": {"exfoliation_energy_meV_per_Å2": 14.7, "exfoliation_energy_meV_per_atom": 46, "layer_band_gap_eV": 0.05, "layer_gap_is_direct": true, "layer_valence_top_at": "K", "layer_conduction_bottom_at": "K", "layer_band_gap_hse06_eV": 2.13, "layer_band_gap_with_spin_orbit_eV": 0.0, "layer_ionisation_energy_eV": [4.82, 4.98], "layer_electron_affinity_eV": [4.77, 4.93], "layer_step_in_vacuum_level_eV": 0.16, "layer_magnetic_order": "ferromagnetic", "layer_net_moment_μB_per_formula_unit": 1.0, "layer_thickness_between_outermost_nuclei_Å": 4.12, "layer_strain_when_freed_percent": 0.0, "layer_spacing_in_the_crystal_Å": 7.14, "shortest_contact_between_layers_Å": 3.74}, "ground_state": {"method": "r²SCAN+rVV10", "program": "dft", "energy_above_hull_meV_per_atom": 14, "magnetic_order": "ferromagnetic", "kind_of_order_is_decided_in_this_method": false}, "notes_on_the_results": {"notes": ["Where the edges lie is less sure than the gap, since other valleys may come close.", "In HSE06, by the DFT code, at the same positions and without spin–orbit coupling or a dipole correction, the layer's gap is 2.13 eV. The crystal's gap in HSE06 is 2.09 eV.", "In the DFT code's r²SCAN+rVV10, with no dipole correction, the layer's gap is none, or under 0.05 eV, with spin–orbit coupling and 0.05 eV without. The run with the coupling was started with the spins along the layer's normal. The coupling may have inverted the bands, which wasn't tested.", "The remaining notes are on the crystal's structure and ground state.", "The ground state's moments on protactinium are the spins alone, without the orbital moments that spin–orbit coupling brings. The real moments on protactinium, and their order, may be quite different, or they may vanish.", "The magnetic order is undecided, since the lowest states are too close to rank with confidence.", "r²SCAN puts the filled 5f levels of protactinium too high and the empty ones too low, which can close a gap, and then makes its magnetic order unreliable. Such salts are usually insulators, so the real crystal may well have a gap.", "Spin–orbit coupling takes the ground state's density of states at the Fermi level from 0.07 to 0.15 per eV per atom."]}, "run_times": {"this_property": ["r²SCAN+rVV10 single point, 4 runs (4 atoms, 2,250 k-points, spin-polarised): 23 to 77 s each on 16 vCPUs, summing to 2.5 min.", "r²SCAN+rVV10 single point, 2 runs (4 atoms, 225 k-points, spin-polarised, cell with vacuum): 23 to 26 s each on 4 vCPUs (Intel Xeon).", "r²SCAN+rVV10 relaxation in a fixed cell, 2 runs (4 atoms, 225 k-points, spin-polarised, cell with vacuum, 5 steps): 8 to 53 s each on 16 vCPUs.", "r²SCAN+rVV10 single point with band energies, 2 runs (4 atoms, 225 k-points, bands at 117 k-points, spin-polarised, cell with vacuum): 8 to 13 s each on 16 vCPUs (AMD EPYC).", "r²SCAN+rVV10 single point with band energies, 3 runs (4 atoms, spin-polarised): from 21 s (144 k-points, bands at 14 k-points) to 26 s (225 k-points, bands at 13 k-points, cell with vacuum) on 4 vCPUs (Intel Xeon), summing to 70 s.", "HSE06 single point with band energies, 4 runs (4 atoms, bands at 3 k-points, spin-polarised): from 58 s (36 k-points, cell with vacuum) to 2.8 min (196 k-points) on 16 vCPUs, summing to 7.2 min.", "PBEsol+U single point, 5 runs (4 atoms, spin-polarised): from 8 s (16 k-points, cell with vacuum) to 15 s (32 k-points) on 4 vCPUs (Intel Xeon), summing to 55 s.", "PBEsol+U search for the lowest filling of the orbitals, 2 runs (4 atoms, spin-polarised, light settings): 16 s (32 k-points) and 29 s (16 k-points, cell with vacuum) on 4 vCPUs (Intel Xeon).", "r²SCAN+rVV10+SOC single point with band energies (4 atoms, 144 k-points, bands at 14 k-points): 11 s on 16 vCPUs (AMD EPYC).", "Together these used 3.3 vCPU-hours."]}}